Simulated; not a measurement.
{"formula": "CaZnGa", "space_group": "C2/m", "property": "relaxed structure and formation energy", "method": {"name": "r²SCAN", "program": "dft", "known_error": "On alloys and other crystals with few anions or none in our tests, it missed measured formation enthalpies by 0.05 eV per atom and volumes by 1.5% on average. Its competing phases and elements may have used any of our builds. Put on one zero, their energies agreed within 0.13 meV per atom in nine of ten, but about one magnetic run in fifty ended in another state."}, "notes": ["A learned potential took the relaxation's first steps, and DFT finished it. No distortion of lower symmetry was looked for, except any that an order of spins or orbitals brings, so the crystal may be unstable against one.", "The hull is built from a list of measured and predicted phases of these elements, in the same method. Most of those were relaxed by a learned potential and then loosely by DFT, which in a few left the potential's cell as it was.", "The states at the Fermi level are averaged over about 0.1 eV.", "The formation energy is relative to fcc Ca, hcp Zn and α-Ga."], "structure": {"cell": {"a": 10.555, "b": 4.454, "c": 7.255, "beta": 133.21}, "sites": [["Ca", "4i", 0.0406, 0, 0.2933], ["Zn", "4i", 0.334, 0, 0.2787], ["Ga", "4i", 0.3372, 0, 0.8887]], "relaxed_in": "r²SCAN", "before_relaxation": {"source": "a calculated one from the Alexandria database", "space_group": "C2/m", "cell": {"a": 10.64, "b": 4.507, "c": 7.287, "beta": 132.95}, "sites": [["Ca", "4i", 0.041, 0, 0.293], ["Zn", "4i", 0.3349, 0, 0.2814], ["Ga", "4i", 0.3365, 0, 0.888]]}}, "values": {"formation_energy_eV_per_atom": -0.482, "energy_above_hull_meV_per_atom": 8, "cohesive_energy_eV_per_atom": 2.61, "band_gap_eV": 0.0, "states_at_fermi_level_per_eV_per_atom": 0.38, "unenhanced_sommerfeld_coefficient_mJ_per_K2_per_mol_of_atoms": 0.9, "density_g_per_cm3": 4.68, "volume_Å3_per_atom": 20.72, "magnetic_order": "none", "dimensions_of_bonding": 3, "is_polar": false, "nearest_neighbours_Å": {"Zn–Ga": 2.59, "Ca–Zn": 3.07}, "neighbours": {"Ca": "6 Zn at 3.07 to 3.27 Å, 6 Ga at 3.09 to 3.27 Å and 2 Ca at 3.64 and 3.72 Å", "Zn": "3 Ga (2 at 2.59 and 1 at 2.85 Å), 1 Zn at 2.68 Å and 6 Ca at 3.07 to 3.27 Å", "Ga": "3 Zn (2 at 2.59 and 1 at 2.85 Å), 1 Ga at 2.61 Å and 6 Ca at 3.09 to 3.27 Å"}, "lowest_mixture_of_other_formulas": [{"formula": "Ca4Zn3Ga5", "space_group": "Pm", "share_of_atoms": 0.667, "formation_energy_eV_per_atom": -0.516, "structure_is_by_analogy": true}, {"formula": "Ca2Zn3Ga", "space_group": "Cm", "share_of_atoms": 0.333, "formation_energy_eV_per_atom": -0.406, "structure_is_from": "the Materials Project"}], "energy_above_that_mixture_meV_per_atom": -3}, "notes_on_the_results": {"notes": ["The crystal lies 8 meV per atom above another structure of this formula, one from our own calculations in space group Imm2. That structure has a formation energy of −0.490 eV per atom and 20.7 Å³ per atom, and is listed with 6 atoms in its primitive cell. On its own mesh of k-points, that structure's gap is zero in r²SCAN.", "No lower state came from starting with parallel or opposed spins."]}, "run_times": {"relaxation_and_ground_state": ["The learned potential PET-MAD, first guess at the structure, which DFT may not use (6 atoms): 14 s on 4 vCPUs (Intel Xeon).", "r²SCAN single point, 7 runs (6 atoms): from 8 s (75 k-points, spin-polarised) to 20 s (256 k-points, spin-polarised, light settings) on 4 vCPUs (AMD EPYC), summing to 1.7 min.", "r²SCAN single point, 4 runs (12 atoms, 128 k-points, spin-polarised, light settings): 8 to 10 s each on 16 vCPUs (AMD EPYC), summing to 34 s.", "r²SCAN relaxation (6 atoms, 320 k-points, 5 steps): 10 s on 16 vCPUs (AMD EPYC).", "r²SCAN single point with band energies (6 atoms, 360 k-points, bands at 505 k-points): 12 s on 16 vCPUs (AMD EPYC).", "Together these used 23 vCPU-minutes."]}}